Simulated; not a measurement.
{"material": "amorphous SiO₂/largely crystalline HfO₂ with an oxide layer of 50% Gd and 50% Zr", "family": "dipole layers between amorphous silica and largely crystalline hafnia", "design": {"dopant": "Gd", "codopant": "Zr", "share": 50}, "added_cations_1e14_per_cm2": {"Gd": 3.63, "Zr": 3.63}, "method": "Learned potentials made this structure. NEP89 quenched the two films, and PET-MAD relaxed them, and then, with every mass set to 25 u, melted the middle of the stack at 5000 K, held it at 3200 K for 4.5 ps, cooled it to 1400 K in 9 ps and then to 100 K, and relaxed it. r²SCAN in VASP at 420 eV (PAW, Γ point, dipole correction) then relaxed it for up to 12 steps, towards 0.12 eV/Å. Atoms tagged 0 stayed where the potentials put them, and those tagged 2 moved as one body. A threshold shift is the vacuum step of a blank, which is the same stack with a layer of HfO₂, less this stack's. The learned potential is poor for open 4f shells, so it melted Y in place of Gd, and only the DFT relaxation tells the two apart. There Gd is trivalent, with its 4f electrons held in the core, so their levels are left out of the gap. Our DFT code has no PAW file of Eu, Gd or Yb with 4f in the core, so VASP calculated these cells. The undoped ones are our DFT code's.", "check_against_measurements": "This method missed its check: for six elements, differences between mean shifts were 0.32 V off, where 0.25 was allowed and predicting no change gives 0.44. That supports a large change's direction, and not its size. The other quantities are unchecked. Measured with Gd alone, in other stacks: about −0.35 V from a cap of unknown dose, though +0.11 V without the gate's silicon overlayer (Caraveo-Frescas et al., Applied Physics Letters, 2012). No measured shift was compared for Zr.", "limits": "There is no silicon channel, gate metal or fixed charge, and the layer was put at the interface by hand. The potentials have no explicit long-range electrostatics. PET-MAD's energies favour large dipoles more than r²SCAN's do, so it probably exaggerates differences between layers. The slab's free faces can set its gap. The melt's height is fixed by an assumed volume for each oxide, which the added thickness mostly repeats.", "note": "This is one small glass. Its step scatters from glass to glass by 0.6 to 1.2 V, depending on the layer, so only the mean of many is a prediction. A state's shares are of its weight inside VASP's PAW spheres, and another division would give other shares.", "zero_of_the_shifts": "The blank only adds HfO₂ to HfO₂, which should shift nothing, yet its vacuum step lies 0.26 ± 0.05 V from that of the stack with no layer, for an unknown cause. So the zero of these shifts is unsure by about that much, and those from the blank were mostly more negative than the measured ones. This layer's mean shift is negative from the blank and positive from the stack with no layer, so the calculation doesn't show which way it moves a threshold.", "threshold_shift_of_all_cells_V": {"mean": -0.202, "standard_error": 0.063, "cells": 128, "mean_from_the_stack_with_no_layer": 0.063}, "r2SCAN": {"vacuum_step_hafnia_less_silica_eV": -0.514, "slab_gap_eV": 3.982, "highest_filled_state_shares": {"O": 0.96, "Si": 0.01, "Hf": 0.0, "Gd": 0.02, "Zr": 0.0}, "lowest_empty_state_shares": {"O": 0.54, "Si": 0.43, "Hf": 0.0, "Gd": 0.01, "Zr": 0.02}, "threshold_shift_V": -0.37, "largest_force_left_eV_per_angstrom": 0.233, "dopants": {"Gd": {"effective_coordination_number": 4.66, "oxygen_bond_angstrom": 2.235, "share_of_its_oxygens_on_Si": 0.22, "share_of_its_oxygens_on_Hf": 0.61}, "Zr": {"effective_coordination_number": 4.77, "oxygen_bond_angstrom": 2.048, "share_of_its_oxygens_on_Si": 0.33, "share_of_its_oxygens_on_Hf": 0.4}}, "Si_O_Si_bridges": 41, "oxygens_on_one_Si": 13, "O_O_bonds": 0}, "structure_from_the_learned_potentials": {"cell_angstrom": [10.5, 10.5, 29.0], "elements": "O Si O O O O Si O O O Si O O Si O O Si Si Si O O Si O O O Si Si O Si O O O Si O O Si Si O O Si O Si O Si O O O O Si Si O O Si O O Si O O Si O O O O O O O Si O O O Si O O O Hf O O O O O Hf O O Hf O O Hf O O O Hf O O O Hf O O O Hf O Hf O O O O O O O O O O O Hf O O Hf Hf Hf O O Hf O O Hf Hf Hf Hf Hf Hf Hf O O O Hf Hf Hf O O O O O O Hf O O O O Gd Zr Zr O Gd Gd O O O O O O Zr Zr O O O Gd O", "tags": "0100100010110011011101001011001101001001100010000001001000010111011011111122122211121122122121122121112221121222221121222221212221111111211112121111111111111111111111", "positions_angstrom": [[7.891, 5.193, 6.225], [2.604, 8.213, 11.303], [6.822, 0.282, 7.954], [1.609, 0.13, 7.905], [1.39, 9.218, 11.106], [0.536, 1.276, 5.783], [8.693, 3.921, 6.889], [8.406, 7.182, 7.926], [2.67, 7.407, 14.852], [0.491, 7.145, 7.818], [8.961, 4.746, 9.984], [7.731, 1.803, 9.803], [2.058, 3.404, 5.275], [9.74, 7.282, 8.864], [9.733, 6.172, 10.014], [7.061, 8.886, 9.774], [4.563, 2.6, 8.163], [4.772, 10.179, 11.399], [4.409, 4.334, 12.461], [7.378, 4.964, 10.499], [5.439, 8.671, 7.658], [7.261, 8.76, 11.404], [3.94, 5.146, 5.136], [1.858, 6.798, 5.545], [1.23, 5.338, 13.926], [4.308, 0.776, 5.834], [6.183, 6.024, 10.696], [8.738, 9.036, 11.903], [6.03, 9.64, 8.808], [7.02, 7.79, 5.752], [3.87, 8.979, 11.956], [5.76, 3.576, 12.902], [7.302, 1.797, 8.22], [9.786, 8.765, 9.432], [4.41, 7.724, 5.39], [0.564, 7.515, 6.222], [2.521, 6.272, 13.712], [9.622, 7.086, 5.594], [4.414, 2.258, 5.086], [2.024, 1.475, 16.622], [2.36, 6.912, 12.205], [1.221, 1.483, 8.707], [6.127, 2.892, 8.261], [3.434, 6.524, 5.872], [3.923, 5.319, 13.701], [3.928, 3.719, 7.209], [5.436, 10.142, 5.477], [4.317, 1.161, 7.426], [8.194, 6.815, 6.345], [3.628, 3.622, 5.62], [8.135, 2.38, 6.936], [9.919, 4.388, 16.293], [0.884, 2.815, 6.204], [3.536, 6.479, 7.482], [10.28, 1.104, 9.309], [1.424, 10.497, 6.283], [8.848, 4.271, 8.449], [2.868, 0.084, 5.547], [5.616, 8.594, 6.041], [9.604, 3.739, 10.997], [0.703, 9.109, 5.964], [6.67, 7.238, 11.664], [3.151, 3.433, 11.959], [4.811, 10.113, 9.751], [10.112, 3.799, 6.115], [4.113, 2.824, 9.666], [4.206, 7.104, 8.765], [1.507, 2.741, 7.72], [4.839, 5.36, 11.267], [6.254, 9.928, 12.006], [3.298, 2.216, 10.902], [5.61, 6.549, 9.228], [10.113, 6.095, 20.245], [1.468, 0.953, 18.204], [10.152, 0.58, 22.385], [8.404, 9.964, 22.098], [10.178, 0.843, 20.173], [6.652, 9.642, 23.91], [8.403, 7.24, 21.906], [8.4, 1.99, 21.898], [9.382, 2.423, 16.542], [8.399, 6.226, 18.13], [1.285, 6.068, 18.196], [4.901, 8.494, 23.487], [8.478, 1.608, 15.072], [6.438, 3.319, 19.56], [1.401, 8.496, 23.49], [1.4, 4.717, 22.1], [4.784, 0.889, 18.286], [4.901, 9.965, 22.095], [8.401, 3.241, 23.484], [3.106, 6.105, 20.247], [8.402, 4.715, 22.098], [4.913, 5.828, 18.264], [10.221, 9.994, 18.474], [3.152, 1.949, 23.854], [3.156, 7.2, 23.863], [8.512, 3.572, 18.196], [6.651, 5.829, 22.389], [6.602, 8.529, 19.966], [1.433, 8.814, 15.653], [3.016, 2.714, 16.651], [4.899, 4.716, 22.099], [6.648, 7.201, 23.858], [6.65, 1.949, 23.852], [3.223, 3.297, 19.615], [10.079, 3.416, 20.172], [4.898, 7.241, 21.903], [3.086, 0.79, 20.253], [4.899, 1.99, 21.898], [10.148, 1.948, 23.857], [1.401, 9.966, 22.097], [3.151, 0.58, 22.383], [1.398, 7.243, 21.908], [1.004, 3.469, 18.186], [3.225, 9.979, 18.539], [8.403, 8.493, 23.489], [1.467, 7.38, 19.748], [3.15, 9.642, 23.91], [1.398, 1.993, 21.9], [4.9, 3.241, 23.484], [10.153, 9.64, 23.914], [10.149, 7.198, 23.866], [1.348, 2.294, 19.816], [10.151, 5.831, 22.392], [8.331, 7.484, 19.805], [1.4, 3.243, 23.486], [6.653, 0.578, 22.382], [3.15, 5.831, 22.391], [8.412, 2.233, 19.789], [4.792, 8.738, 18.117], [10.475, 7.243, 15.586], [6.745, 0.877, 20.224], [4.843, 7.311, 19.718], [4.829, 2.116, 19.837], [6.738, 4.885, 18.301], [6.65, 4.389, 23.912], [6.723, 6.039, 20.212], [8.403, 8.845, 18.09], [0.609, 1.712, 15.853], [0.739, 9.681, 14.069], [10.15, 4.388, 23.914], [10.13, 4.876, 18.593], [3.149, 4.389, 23.914], [3.142, 8.587, 20.008], [6.349, 4.2, 16.518], [2.019, 1.601, 10.156], [6.602, 4.835, 14.568], [9.418, 0.013, 14.178], [8.72, 7.989, 16.171], [8.506, 4.198, 13.681], [2.966, 4.588, 17.87], [8.059, 2.615, 11.853], [3.179, 7.69, 9.793], [8.049, 9.213, 14.816], [2.66, 10.465, 16.314], [4.131, 1.104, 11.742], [8.732, 1.059, 18.069], [10.135, 9.692, 16.42], [10.161, 10.17, 10.751], [9.841, 5.38, 14.619], [1.492, 8.809, 18.058], [8.024, 6.401, 15.12], [9.444, 0.959, 12.358], [6.558, 10.063, 18.451], [10.168, 8.579, 19.898]]}, "structure_after_r2SCAN": {"cell_angstrom": [10.5, 10.5, 29.0], "elements": "O Si O O O O Si O O O Si O O Si O O Si Si Si O O Si O O O Si Si O Si O O O Si O O Si Si O O Si O Si O Si O O O O Si Si O O Si O O Si O O Si O O O O O O O Si O O O Si O O O Hf O O O O O Hf O O Hf O O Hf O O O Hf O O O Hf O O O Hf O Hf O O O O O O O O O O O Hf O O Hf Hf Hf O O Hf O O Hf Hf Hf Hf Hf Hf Hf O O O Hf Hf Hf O O O O O O Hf O O O O Gd Zr Zr O Gd Gd O O O O O O Zr Zr O O O Gd O", "tags": "0100100010110011011101001011001101001001100010000001001000010111011011111122122211121122122121122121112221121222221121222221212221111111211112121111111111111111111111", "positions_angstrom": [[7.891, 5.193, 6.225], [2.597, 8.179, 11.275], [6.822, 0.282, 7.954], [1.609, 0.13, 7.905], [1.438, 9.235, 11.041], [0.536, 1.276, 5.783], [8.693, 3.921, 6.889], [8.406, 7.182, 7.926], [2.495, 7.159, 14.784], [0.491, 7.145, 7.818], [8.934, 4.732, 9.994], [7.73, 1.759, 9.783], [2.058, 3.404, 5.275], [9.74, 7.282, 8.864], [9.728, 6.154, 10.003], [7.073, 8.907, 9.781], [4.563, 2.6, 8.163], [4.731, 10.144, 11.408], [4.317, 4.28, 12.304], [7.353, 5.0, 10.464], [5.439, 8.671, 7.658], [7.236, 8.773, 11.41], [3.94, 5.146, 5.136], [1.858, 6.798, 5.545], [1.098, 5.139, 13.707], [4.308, 0.776, 5.834], [6.162, 6.043, 10.667], [8.703, 9.063, 11.959], [6.03, 9.64, 8.808], [7.02, 7.79, 5.752], [3.883, 8.9, 11.955], [5.629, 3.435, 12.666], [7.302, 1.797, 8.22], [9.757, 8.749, 9.464], [4.41, 7.724, 5.39], [0.564, 7.515, 6.222], [2.385, 6.096, 13.581], [9.622, 7.086, 5.594], [4.414, 2.258, 5.086], [1.714, 1.14, 16.351], [2.296, 6.849, 12.12], [1.221, 1.483, 8.707], [6.127, 2.892, 8.261], [3.434, 6.524, 5.872], [3.817, 5.192, 13.591], [3.928, 3.719, 7.209], [5.436, 10.142, 5.477], [4.317, 1.161, 7.426], [8.194, 6.815, 6.345], [3.628, 3.622, 5.62], [8.135, 2.38, 6.936], [9.677, 4.058, 16.055], [0.884, 2.815, 6.204], [3.536, 6.479, 7.482], [10.246, 1.121, 9.236], [1.424, 10.497, 6.283], [8.848, 4.271, 8.449], [2.868, 0.084, 5.547], [5.616, 8.594, 6.041], [9.534, 3.717, 11.023], [0.703, 9.109, 5.964], [6.634, 7.258, 11.644], [3.022, 3.43, 11.836], [4.799, 10.091, 9.754], [10.112, 3.799, 6.115], [4.083, 2.71, 9.661], [4.211, 7.117, 8.749], [1.507, 2.741, 7.72], [4.794, 5.385, 11.201], [6.236, 9.963, 11.988], [3.235, 2.146, 10.894], [5.624, 6.584, 9.198], [9.804, 5.704, 19.961], [1.171, 0.602, 17.926], [9.842, 0.161, 22.072], [8.094, 9.545, 21.786], [9.878, 0.445, 19.884], [6.342, 9.223, 23.597], [8.093, 6.821, 21.594], [8.09, 1.572, 21.586], [9.076, 2.111, 16.262], [8.105, 5.859, 17.865], [0.963, 5.709, 17.922], [4.591, 8.075, 23.175], [8.201, 1.335, 14.76], [6.134, 2.915, 19.296], [1.091, 8.077, 23.178], [1.091, 4.298, 21.788], [4.445, 0.519, 17.993], [4.591, 9.546, 21.783], [8.091, 2.822, 23.172], [2.797, 5.707, 19.932], [8.092, 4.296, 21.786], [4.66, 5.491, 17.996], [9.93, 9.641, 18.223], [2.843, 1.53, 23.542], [2.846, 6.781, 23.55], [8.21, 3.216, 17.932], [6.342, 5.41, 22.077], [6.3, 8.122, 19.633], [1.173, 8.508, 15.462], [2.708, 2.374, 16.358], [4.589, 4.298, 21.787], [6.338, 6.782, 23.545], [6.341, 1.53, 23.54], [2.921, 2.886, 19.321], [9.769, 3.012, 19.888], [4.588, 6.822, 21.59], [2.789, 0.386, 19.964], [4.589, 1.572, 21.586], [9.838, 1.529, 23.545], [1.091, 9.547, 21.785], [2.841, 0.161, 22.071], [1.088, 6.824, 21.596], [0.704, 3.097, 17.923], [2.917, 9.612, 18.267], [8.093, 8.074, 23.176], [1.161, 7.004, 19.469], [2.84, 9.223, 23.598], [1.088, 1.574, 21.588], [4.59, 2.822, 23.172], [9.843, 9.221, 23.601], [9.839, 6.779, 23.554], [1.045, 1.922, 19.533], [9.841, 5.412, 22.08], [8.048, 7.106, 19.526], [1.09, 2.825, 23.174], [6.343, 0.159, 22.07], [2.84, 5.413, 22.079], [8.106, 1.851, 19.496], [4.45, 8.36, 17.833], [10.261, 6.941, 15.393], [6.438, 0.476, 19.914], [4.531, 6.946, 19.427], [4.522, 1.721, 19.548], [6.462, 4.519, 18.099], [6.341, 3.971, 23.6], [6.438, 5.645, 19.94], [8.159, 8.496, 17.855], [0.291, 1.36, 15.578], [0.535, 9.329, 13.837], [9.841, 3.97, 23.602], [9.836, 4.5, 18.319], [2.839, 3.971, 23.602], [2.826, 8.197, 19.717], [6.076, 3.819, 16.326], [1.948, 1.532, 10.174], [6.362, 4.618, 14.447], [9.232, -0.299, 13.967], [8.482, 7.704, 15.935], [8.309, 3.962, 13.571], [2.695, 4.26, 17.594], [8.006, 2.463, 11.871], [3.181, 7.693, 9.768], [7.784, 8.939, 14.615], [2.372, 10.137, 16.062], [4.033, 1.041, 11.762], [8.474, 0.72, 17.77], [9.859, 9.403, 16.152], [10.215, 10.206, 10.702], [9.693, 5.12, 14.413], [1.18, 8.464, 17.784], [7.846, 6.14, 14.874], [9.539, 0.893, 12.274], [6.241, 9.686, 18.102], [9.883, 8.194, 19.626]]}, "run_times": ["melt and quench of 2 cells with the learned potential PET-MAD, 64 runs (166 atoms): 2,068 to 4,930 s each on 4 vCPUs (AMD EPYC, Intel Xeon).", "r²SCAN relaxation in VASP, 128 runs (166 atoms): 1,004 to 11,550 s each on 16 vCPUs (AMD EPYC, Intel Xeon).", "HSE06 single point in VASP, 4 runs (166 atoms): 1,607 to 2,056 s each on 16 vCPUs (AMD EPYC, Intel Xeon)."]}